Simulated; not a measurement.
{"formula": "KV3O8", "space_group": "P2_1/m", "property": "Seebeck coefficient against doping and temperature", "of": {"carriers": "holes"}, "method": {"name": "Boltzmann equation at a constant relaxation time, on r²SCAN's bands with spin–orbit coupling", "program": "The DFT code and BoltzTraP2 26.3.1", "known_error": "In our only tests with gaps over 1 eV in r²SCAN, on three oxides and TiCoSb, whose gaps reach 2.2 eV, it fell short of all 14 measured coefficients, typically by a third. Our checks add no k-points between the lines that a note describes, so a value can occasionally be off by several times what they show, above all where many bands cross near an edge, as in a supercell."}, "notes": ["Each mass is that of one parabolic band with as many holes and the same conductivity or Seebeck coefficient.", "The values without an axis are for grains of all orientations side by side. In so low a symmetry the axes are the conductivity's principal ones, which are found anew at each doping and temperature.", "While one sign of carrier conducts, the coefficient depends on how the relaxation time changes with energy, and not on its length. The second set of values has scattering in proportion to the density of states, which in doped crystals missed measurements by more, nearly always falling short, and sometimes had the wrong sign.", "Doping only moves the Fermi level in the static crystal's bands, which is crude at 10²¹ per cm³. Phonon drag and polarons are left out, and whether the crystal can be so doped or so heated isn't calculated.", "The remaining notes are on the crystal's structure and ground state.", "In our tests on thirteen oxides of pentavalent V, the gap in r²SCAN was from 13% narrower than the measured one to 30% wider, and more often wider."], "caution": "Some of these results are doubtful; see the notes after them.", "structure": {"cell": {"a": 5.001, "b": 8.396, "c": 7.702, "beta": 98.37}, "sites": [["K", "2e", 0.0387, 0.25, 0.4395], ["V", "2e", 0.0735, 0.25, 0.9268], ["V", "4f", 0.4463, 0.5543, 0.1879], ["O", "2e", 0.4068, 0.25, 0.739], ["O", "2e", 0.8901, 0.25, 0.0789], ["O", "4f", 0.1226, 0.6003, 0.2319], ["O", "4f", 0.3179, 0.0877, 0.9942], ["O", "4f", 0.4205, 0.5652, 0.6638]], "relaxed_in": "r²SCAN", "starting_structure": "a calculated one from the Materials Project"}, "values": {"net_doping_per_cm3": [1e+18, 1e+19, 1e+20, 1e+21], "seebeck_coefficient_microvolt_per_K": {"300 K": [741, 542, 346, 160], "600 K": [806, 608, 409, 212], "900 K": [843, 644, 446, 249]}, "seebeck_coefficient_with_scattering_by_density_of_states_microvolt_per_K": {"300 K": [694, 495, 300, 124], "600 K": [779, 580, 383, 191], "900 K": [827, 629, 431, 236]}, "seebeck_coefficient_by_axis_microvolt_per_K": {"best conducting": {"300 K": [728, 530, 332, 140], "600 K": [822, 623, 425, 223], "900 K": [842, 644, 445, 244]}, "second": {"300 K": [777, 578, 382, 192], "600 K": [794, 596, 398, 202], "900 K": [843, 644, 446, 251]}, "third": {"300 K": [664, 466, 268, 79], "600 K": [763, 565, 368, 185], "900 K": [850, 652, 455, 270]}}, "conductivity_over_relaxation_time_1e18_per_ohm_m_s": {"300 K": [0.0037, 0.037, 0.37, 3.5], "600 K": [0.003, 0.03, 0.3, 2.9], "900 K": [0.0025, 0.025, 0.25, 2.4]}, "conductivity_over_relaxation_time_by_axis_1e18_per_ohm_m_s": {"best conducting": {"300 K": [0.0057, 0.057, 0.56, 5.1], "600 K": [0.0044, 0.044, 0.44, 4.4], "900 K": [0.0038, 0.038, 0.38, 3.7]}, "second": {"300 K": [0.0044, 0.044, 0.44, 4.8], "600 K": [0.0041, 0.041, 0.4, 3.7], "900 K": [0.0033, 0.033, 0.33, 3.1]}, "third": {"300 K": [0.0011, 0.011, 0.11, 0.64], "600 K": [0.00053, 0.0053, 0.052, 0.42], "900 K": [0.0004, 0.004, 0.04, 0.37]}}, "fermi_level_below_the_valence_band_top_eV": {"300 K": [-0.16, -0.1, -0.04, 0.04], "600 K": [-0.38, -0.26, -0.14, -0.01], "900 K": [-0.61, -0.43, -0.25, -0.06]}, "conductivity_mass_in_electron_masses": {"300 K": [7.6, 7.6, 7.6, 8.1], "600 K": [9.3, 9.4, 9.4, 9.9], "900 K": [11, 11, 11, 12]}, "seebeck_mass_in_electron_masses": {"300 K": [6.8, 6.8, 6.8, 6.7], "600 K": [5.6, 5.6, 5.6, 5.3], "900 K": [5.0, 5.0, 5.0, 4.8]}, "highest_power_factor_over_relaxation_time_1e10_W_per_m_K2_s": {"300 K": 8.9, "600 K": 13, "900 K": 15}, "doping_at_that_power_factor_per_cm3": {"300 K": 1e+21, "600 K": 1e+21, "900 K": 1e+21}, "seebeck_coefficient_at_that_power_factor_microvolt_per_K": {"300 K": 160, "600 K": 212, "900 K": 249}, "gap_of_these_bands_eV": 2.31}, "ground_state": {"method": "r²SCAN", "program": "dft", "energy_above_hull_meV_per_atom": 0, "magnetic_order": "none"}, "notes_on_the_results": {"notes": ["The holes are so heavy that they may hop rather than move in bands, which the calculation assumes.", "The bands have a gap of 2.31 eV, against a gap of 2.31 eV without spin–orbit coupling.", "Within 0.3 eV of their top, the valence bands have maxima at Γ (one valley), at the zone-boundary point k = (0, 0.5, 0) (one valley, 0.08 eV lower) and at the zone-boundary point k = (0.5, 0.5, 0) (one valley, 0.20 eV lower). Here k is in the reciprocal axes of the conventional cell. Valleys with a barrier of under 15 meV between them count as one. Where two bands cross, the interpolation can make the crossing look like a valley.", "The sums count the calculated bands' states within 1.2 eV of the band edges, with BoltzTraP2's limit on the Fermi function's argument (fd._FD_XMAX) set to 60. For the second set, our script finds the mean squared velocity at each energy in bins of 0.005 meV, on up to eight randomly shifted k-meshes.", "BoltzTraP2 interpolated the bands from 441 k-points that symmetry leaves distinct, and misses further points near the edges by about 1 meV. The crystal's lattice planes lie up to 8.4 Å apart, so each k-point near a band edge was put on a line of 16 across the zone, at right angles to those planes. As a check, the sums were repeated with lines of half as many, and with a Fourier series that is smoother from one line to the next, each time with other random shifts. That changes the given tables of Seebeck coefficients and conductivities by 4% or less, with a coefficient's size taken as at least 86 μV/K and at most 500.", "The highest power factor is sought among the dopings of 10¹⁷ to 10²¹ per cm³ that give the coefficient the carriers' own sign, and leave the Fermi level within 0.5 eV of the gap. At 300, 600 and 900 K it is still rising at one of those limits."]}, "run_times": {"this_property": ["r²SCAN+SOC single point with band energies, 2 runs (24 atoms, 36 k-points): 25 s (bands at 48 k-points) and 71 s (bands at 120 k-points) on 16 vCPUs.", "r²SCAN+SOC single point with band energies, 2 runs (24 atoms, 36 k-points): 74 s (bands at 159 k-points) and 2.7 min (bands at 160 k-points) on 16 vCPUs (Intel Xeon).", "BoltzTraP2, band interpolation and Boltzmann transport, 3 runs (24 atoms, 18 bands): from 20 s to 25 s (both of those: 441 irreducible k-points) on 4 vCPUs (AMD EPYC), summing to 70 s.", "BoltzTraP2, band interpolation and search for valleys (24 atoms, 18 bands, 128 irreducible k-points): 2 s on 4 vCPUs (AMD EPYC).", "Together these used 93 vCPU-minutes."]}}